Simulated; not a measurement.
{"formula": "Sr2SiTe2Se2", "space_group": "P2_1/m", "property": "band gap", "method": {"name": "HSE06, without phonons or spin–orbit coupling, but for the values that name the coupling", "program": "dft", "known_error": "In our tests on 150 semiconductors to which it gave 1 to 4 eV, HSE06 missed the measured gap by 0.3 eV on average, and was up to about 1 eV too narrow in ionic ones."}, "notes": ["HSE06's band edges were sought on its k-mesh, at points where the ground state's bands lie at or near their edges, and where its own levels pointed to a narrower gap. So a place that symmetry doesn't fix is usually taken from those bands, and is only rough.", "The change that spin–orbit coupling makes to the gap is from HSE06 made self-consistent with it.", "In our tests on 16 gaps under 4 eV, HSE06 with the coupling was 0.2 eV narrower than measured on average, and it can be 1 eV narrower in an ionic crystal.", "Coordinates of k are in the reciprocal axes of the conventional cell."], "values": {"band_gap_eV": 1.68, "gap_type": "indirect", "valence_top_at": "Γ", "conduction_bottom_at": "zone-boundary point k = (0.5, 0, 0)", "least_direct_gap_eV": 1.98, "least_direct_gap_at": "near k = (0.14, 0, 0.01)", "band_gap_with_spin_orbit_eV": 1.58, "least_direct_gap_with_spin_orbit_eV": 1.89}, "structure": {"cell": {"a": 7.269, "b": 7.02, "c": 8.689, "beta": 107.37}, "sites": [["Sr", "2e", 0.2194, 0.25, 0.0527], ["Sr", "2e", 0.2267, 0.25, 0.5581], ["Si", "2e", 0.7797, 0.25, 0.6942], ["Te", "2e", 0.6016, 0.25, 0.9002], ["Te", "2e", 0.6013, 0.25, 0.4008], ["Se", "4f", 0.0119, 0.4998, 0.2525]], "relaxed_in": "r²SCAN+rVV10", "starting_structure": "a calculated one, made by putting other elements into a structure from the Materials Project or the Crystallography Open Database and relaxing it with the learned potential PET-OMat"}, "ground_state": {"method": "r²SCAN+rVV10", "program": "dft", "energy_above_hull_meV_per_atom": 0, "band_gap_eV": 1.31, "band_gap_with_spin_orbit_eV": 1.22, "magnetic_order": "none"}, "run_times": {"this_property": ["HSE06 single point with band energies (14 atoms, 40 k-points, bands at 4 k-points): 39 s on 32 vCPUs (Intel Xeon).", "HSE06 single point with band energies (14 atoms, 12 k-points, bands at 2 k-points): 19 s on 16 vCPUs (AMD EPYC).", "HSE06+SOC single point with band energies (14 atoms, 12 k-points, bands at 2 k-points): 2.2 min on 32 vCPUs (Intel Xeon).", "Together these used 97 vCPU-minutes."]}}